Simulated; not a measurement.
{"fragment": "Al(N(CH3)2)3F", "formula": "AlC6H18N3F", "face": "RuAl(110)", "about": "Part of a network of reactions for the thermal atomic layer deposition of RuAl on itself. The slab was cut from the crystal at rev-vdW-DF2's lattice (a = 2.993 Å), and is 6.3 Å thick, with its lowest 50% of atoms held and Al and Ru outermost. In rev-vdW-DF2 its surface energy is 42% above that of the lowest face that was tried, (100), at chemical potentials midway between those of the film's equilibria with its two neighbouring solids. In rev-vdW-DF2's tests of this slab with Cl, CO and an adatom, a finer k-mesh than the energies' moved an energy of adsorption by up to 0.007 eV (0.4%), a wider cell (where the site was the same) by 0.01 eV (0.6%), and more held layers by 0.05 eV (2.7%), where the percentages are of those energies' mean size. The clean slab has no moment in rev-vdW-DF2, but r²SCAN+rVV10 has a magnetic state that is 1 meV an atom lower, which isn't used.", "method": "Plane-wave PAW DFT. rev-vdW-DF2 made the structures and vibrations, from starts that learned potentials proposed, and r²SCAN+rVV10, optB88-vdW and RPBE are single points on those structures. optB88-vdW is close kin to rev-vdW-DF2, so their agreement shows little, and RPBE has no dispersion, so it binds large fragments too weakly. A star marks what is adsorbed. Each fragment is alone in its cell on a clean face, where a film that grows is crowded and rough. Energies are electronic, with no zero-point energy unless they say so. The slab is Al56Ru56, with its lowest 56 atoms held, in a cell of 1.77 nm² by 25 Å, with a dipole correction. Its k-mesh is 2×2 shifted for structures and 3×3 shifted for energies, which are extrapolated from a Gaussian smearing of 0.2 eV. Each energy had a search for lower electronic states. rev-vdW-DF2's also tested for a magnet, and the other methods have spin only where it found one. Free molecules and solids were relaxed in rev-vdW-DF2 too, in cells and meshes of their own, and each method has one cutoff for them and the slab. Atoms count as bonded within 1.22 times the sum of their covalent radii plus 0.1 Å, and hollows of different stacking aren't told apart. Wavenumbers are with the slab held still, so by the reduced mass the stretch of a bond to one of its atoms is too low, by up to about half where that atom is much the lighter.", "search": "The learned potential PET-MAD relaxed 112 starts, which were made by docking it at random sites. It then tried 96 changes to the lowest. Another learned potential relaxed 144 more starts. DFT relaxed 4 of the proposed structures.", "known_errors": ["Against 9 binding energies of H, O and small molecules on Ru, Rh and Ir, derived from measurements, the mean absolute error was 0.33 eV (29% of the mean size) in rev-vdW-DF2, 0.49 (43%) in r²SCAN+rVV10, 0.33 (29%) in optB88-vdW and 0.29 (25%) in RPBE. In rev-vdW-DF2, all of them were too strong. RPBE's error is mostly that of NH₃ and two alkanes, which it binds too weakly or not at all. In rev-vdW-DF2, 7 differences between them of over 0.2 eV (0.61 on average) were 25% off, and 100% had the right sign. So rev-vdW-DF2 missed our pass mark (0.2 eV and 25%, with differences under 50% off and 85% right in sign). Trends between faces are barely tested. No measured case had a halogen, a precursor or a large ligand, or was on Mo or a compound.", "In all 26 whole reactions that were checked against tabulated enthalpies (of metal halides, carbonyls and RuO₄), all four methods put the way from the gaseous precursor to the film too far uphill, by a mean 1.6 to 1.9 eV a molecule (47% to 57% of the mean size). Their spread doesn't show this error, and how it's shared among the steps is unknown.", "A random 75 early fragments were searched again, about three times as hard and from another seed. In rev-vdW-DF2 that found a state over 0.1 eV lower (3% of a mean formation energy) in 6 of them, by at most 0.8 eV. The larger ones among them had had about 50 to 65 starts on PET-MAD, where later ones have 112."], "first_starts_that_became_something_else_on_PET-MAD": {"Al(N(CH3)2)3* + F*": 12, "Al(N(CH3)2)2F* + N(CH3)2*": 7}, "formation_energy_eV": {"reaction": "Al(solid) + 6 CH4(g) + 3 NH3(g) + HF(g) → Al(N(CH3)2)3F* + 8 H2(g)", "rev-vdW-DF2": 0.76, "r²SCAN+rVV10": 1.05, "optB88-vdW": 0.3, "RPBE": 5.06, "range": "4.76 eV, 266% of their mean size (0.75 eV without RPBE)", "signs": "agree"}, "in_rev-vdW-DF2": {"bonded": "Al to 1 Al and 2 Ru; N to 1 Ru (×2); N to 1 Al", "bonds_to_the_slab_Å": {"Al1–Al(s)": [3.04], "Al1–Ru(s)": [3.15, 3.15], "N6–Ru(s)": [2.23], "N15–Ru(s)": [2.23], "N24–Al(s)": [2.11]}, "own_bonds_Å": {"Al1–N6": 1.93, "C2–N6": 1.49, "N6–C7": 1.49, "Al1–N15": 1.93, "C11–N15": 1.49, "N15–C16": 1.49, "Al1–N24": 1.94, "C20–N24": 1.48, "N24–C25": 1.48, "Al1–F29": 1.7}, "bader_charge_e": -0.61, "bader_charges_e": {"Al1": 2.46, "C2": 0.28, "N6": -1.25, "C7": 0.3, "C11": 0.3, "N15": -1.25, "C16": 0.28, "C20": 0.28, "N24": -1.46, "C25": 0.28, "F29": -0.88}, "work_function_eV": {"clean": 4.91, "with_it": 4.47}, "d_band_centre_of_the_bonded_atoms_when_clean_eV": -0.83, "largest_move_of_a_slab_atom_Å": 0.23, "wavenumbers_cm-1": "61 72 79 113 116 131 134 167 174 179 190 190 203 207 207 230 239 247 248 257 279 322 339 383 430 437 442 482 498 550 577 589 718 882 884 894 975 980 994 1033 1059 1067 1069 1074 1075 1091 1119 1124 1174 1176 1184 1332 1357 1372 1377 1380 1399 1399 1402 1407 1420 1423 1428 1431 1435 1445 1445 1451 1457 2604 2610 2852 2855 2878 2884 2914 2917 2921 2923 2928 2931 3019 3046 3065 3066 3093 3094", "poses_and_their_eV_above_it_on_the_structures_mesh": [["Al to 1 Al and 2 Ru; N to 1 Ru (×2); N to 1 Al", 0.0], ["Al to 1 Al and 1 Ru; N to 1 Ru (×3); H to 1 Ru", 0.14], ["Al to 1 Al; N to 1 Ru (×2); F to 1 Al", 0.16]], "structure_Å": "Al1 0.00 0.00 2.81; C2 -0.03 -2.83 2.93; H3 0.10 -2.72 4.02; H4 -0.56 -3.78 2.74; H5 0.95 -2.92 2.45; N6 -0.83 -1.70 2.39; C7 -2.16 -1.91 3.01; H8 -2.89 -1.15 2.72; H9 -2.57 -2.88 2.68; H10 -2.08 -1.91 4.12; C11 2.51 1.42 3.01; H12 3.56 1.49 2.67; H13 2.49 1.34 4.11; H14 2.02 2.35 2.71; N15 1.87 0.23 2.39; C16 2.69 -0.90 2.93; H17 2.54 -0.98 4.03; H18 3.76 -0.71 2.74; H19 2.45 -1.85 2.46; C20 -0.59 2.85 2.62; H21 -1.21 3.63 2.09; H22 -0.73 3.04 3.70; H23 0.46 3.00 2.38; N24 -1.07 1.51 2.23; C25 -2.49 1.49 2.62; H26 -2.63 1.69 3.69; H27 -2.98 0.55 2.38; H28 -3.04 2.32 2.08; F29 -0.05 0.07 4.51; Al(s) -0.85 1.20 0.16; Ru(s) 1.67 0.35 0.17; Ru(s) -0.89 -1.46 0.17"}, "run_times": ["a search for a fragment's poses with the learned potential PET-MAD (141 atoms): 949 s on 16 vCPUs (AMD EPYC).", "relaxations with a learned potential, and not DFT (141 atoms): 31 s on one shared H100.", "rev-vdW-DF2 relaxation of a slab, 5 runs (112 to 141 atoms): 59 to 1,595 s each on 16 vCPUs (AMD EPYC, Intel Xeon).", "rev-vdW-DF2 single point on a slab, with a search for lower electronic states, 3 runs (112 to 141 atoms): 43 to 1,091 s each on 16 vCPUs (AMD EPYC, Intel Xeon).", "r²SCAN+rVV10 single point on a slab, with a search for lower electronic states, 2 runs (112 to 141 atoms): 177 to 267 s each on 16 vCPUs (AMD EPYC).", "optB88-vdW single point on a slab, with a search for lower electronic states, 2 runs (112 to 141 atoms): 96 to 302 s each on 16 vCPUs (Intel Xeon).", "RPBE single point on a slab, with a search for lower electronic states, 2 runs (112 to 141 atoms): 69 to 75 s each on 16 vCPUs (AMD EPYC).", "rev-vdW-DF2 force constants of an adsorbate by finite differences in the DFT code, 5 runs (141 atoms): 1,077 to 3,434 s each on 16 vCPUs (AMD EPYC, Intel Xeon)."]}